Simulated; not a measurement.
{"formula": "Sr2MgIrO6", "space_group": "Fm-3m", "property": "Bader charges", "method": {"name": "r²SCAN, with Bader's analysis of the density", "program": "our DFT code", "known_error": "In our tests on over 100 crystals, our DFT code's and VASP's mean charges of an element differed by 0.01 e in the median, and by about 0.3 e at most, in perchlorates, where our DFT code's match a calculation with all the electrons."}, "notes": ["A Bader charge is not an oxidation state: in a salt it's usually smaller, and in an alloy it also counts how the atoms share the space.", "Our own script averages the atoms' charges, and gives any maximum of the density on a bond between two like atoms of a non-metal or metalloid to those atoms.", "The values leave out spin–orbit coupling.", "The remaining notes are on the crystal's structure and ground state.", "The magnetic orders were compared without spin–orbit coupling, which is strong on Ir, and can change which is lowest.", "r²SCAN can choose the wrong magnetic order, or give one to a crystal that really has none."], "caution": "The crystal's structure or ground state is in some doubt; see the notes after the results.", "values": {"mean_charges_e": {"Sr": 1.64, "Mg": 1.77, "Ir": 2.29, "O": -1.22}, "mean_basin_volumes_Å3": {"Sr": 15.9, "Mg": 4.3, "Ir": 10.0, "O": 12.8}}, "structure": {"cell": {"a": 7.889}, "sites": [["Sr", "8c", 0.25, 0.25, 0.25], ["Mg", "4a", 0, 0, 0], ["Ir", "4b", 0.5, 0.5, 0.5], ["O", "24e", 0.257, 0, 0]], "relaxed_in": "r²SCAN", "starting_structure": "a calculated one from the Materials Project"}, "ground_state": {"method": "r²SCAN", "program": "our DFT code", "energy_above_hull_meV_per_atom": 0, "magnetic_order": "antiferromagnetic"}, "notes_on_the_results": {"notes": ["The remaining notes are on the crystal's structure and ground state.", "Without a U, the gap in r²SCAN of a compound with moments on an open d shell can be several times too narrow."]}, "run_times": {"this_property": ["Our DFT code, r²SCAN single point with Bader charges (20 atoms, 150 k-points, spin-polarised): 43 s on 4 vCPUs (AMD EPYC)."]}}